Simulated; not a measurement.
{"formula": "Nb2BC", "space_group": "Cmcm", "property": "Bader charges", "method": {"name": "r²SCAN, with Bader's analysis of the density", "program": "our DFT code", "known_error": "In our tests on over 100 crystals, our DFT code's and VASP's mean charges of an element differed by 0.01 e in the median, and by about 0.3 e at most, in perchlorates, where our DFT code's match a calculation with all the electrons."}, "notes": ["Sites are numbered by element in the order of the structure's list, and are given only where an element's atoms differ by 0.05 e or more.", "A Bader charge is not an oxidation state: in a salt it's usually smaller, and in an alloy it also counts how the atoms share the space.", "Our own script averages the atoms' charges, and gives any maximum of the density on a bond between two like atoms of a non-metal or metalloid to those atoms.", "Electrons between the atoms, as in an electride, count as an atom's unless the density has a maximum there."], "structure": {"cell": {"a": 3.223, "b": 18.186, "c": 3.143}, "sites": [["Nb", "4c", 0, 0.0718, 0.25], ["Nb", "4c", 0, 0.3077, 0.25], ["B", "4c", 0, 0.4744, 0.25], ["C", "4c", 0, 0.1894, 0.25]], "relaxed_in": "r²SCAN", "starting_structure": "a calculated one from the Alexandria database"}, "values": {"mean_charges_e": {"Nb": 1.47, "B": -1.05, "C": -1.89}, "charges_of_unlike_sites_e": {"Nb1": 1.3, "Nb2": 1.64}, "mean_basin_volumes_Å3": {"Nb": 12.3, "B": 10.0, "C": 11.5}}, "ground_state": {"method": "r²SCAN", "program": "our DFT code", "energy_above_hull_meV_per_atom": 33, "magnetic_order": "none"}, "run_times": {"this_property": ["Our DFT code, r²SCAN single point with Bader charges (8 atoms, 900 k-points): 22 s on 4 vCPUs (AMD EPYC)."]}}